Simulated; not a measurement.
{"formula": "(BIBr2)(BI3)", "space_group": "Pm", "property": "electric field gradients and quadrupole couplings", "method": {"name": "r²SCAN+rVV10", "program": "dft", "known_error": "In our tests on 74 crystals, 83 quadrupole couplings of various elements lay typically 10% from the measured ones, and within 25% four times in five, though small ones can be far off."}, "notes": ["The gradients are for atoms at rest. Vzz is the tensor's principal value of largest size. A coupling is the size of eQVzz/h, for the isotope's tabulated quadrupole moment Q (Stone, IAEA, INDC(NDS)-0833, 2021). A site's number counts its element's sites in the structure's order.", "Spin–orbit coupling is left out, which can move the gradients at and beside I. In our tests it moved some heavy elements' by next to nothing, and Bi's in Bi₂Se₃ by over half.", "The remaining notes are on the crystal's structure and ground state.", "In a crystal of molecules, the gap in r²SCAN+rVV10 was typically 35 to 45% narrower than by G₀W₀ in our tests.", "With spin–orbit coupling a gap in r²SCAN+rVV10 is usually too narrow, so it needn't be nearer the real one than the gap without."], "values": {"sites": {"B1": {"Vzz_1e21_V_per_m2": 2.16, "asymmetry": 0.0, "isotope": "11B", "quadrupole_coupling_size_MHz": 2.12, "highest_NQR_line_MHz": 1.06}, "B2": {"Vzz_1e21_V_per_m2": 2.19, "asymmetry": 0.04, "isotope": "11B", "quadrupole_coupling_size_MHz": 2.15, "highest_NQR_line_MHz": 1.08}, "I1": {"Vzz_1e21_V_per_m2": 68.8, "asymmetry": 0.49, "isotope": "127I", "quadrupole_coupling_size_MHz": 1144, "highest_NQR_line_MHz": 329}, "I2": {"Vzz_1e21_V_per_m2": 69.5, "asymmetry": 0.47, "isotope": "127I", "quadrupole_coupling_size_MHz": 1157, "highest_NQR_line_MHz": 334}, "I3": {"Vzz_1e21_V_per_m2": 69.4, "asymmetry": 0.48, "isotope": "127I", "quadrupole_coupling_size_MHz": 1155, "highest_NQR_line_MHz": 333}, "I4": {"Vzz_1e21_V_per_m2": 71.5, "asymmetry": 0.45, "isotope": "127I", "quadrupole_coupling_size_MHz": 1190, "highest_NQR_line_MHz": 344}, "Br1": {"Vzz_1e21_V_per_m2": 45.9, "asymmetry": 0.51, "Vzz_axis": "along c (towards a neighbouring B)", "isotope": "79Br", "quadrupole_coupling_size_MHz": 343, "highest_NQR_line_MHz": 179}, "Br2": {"Vzz_1e21_V_per_m2": 46.0, "asymmetry": 0.51, "Vzz_axis": "along a (towards a neighbouring B)", "isotope": "79Br", "quadrupole_coupling_size_MHz": 344, "highest_NQR_line_MHz": 179}}}, "structure": {"cell": {"a": 6.841, "b": 7.053, "c": 6.881, "beta": 119.87}, "sites": [["B", "1a", 0, 0, 0], ["B", "1b", 0.3349, 0.5, 0.6722], ["I", "1a", -0.0156, 0, 0.685], ["I", "1a", 0.317, 0, 0.299], ["I", "1a", 0.6979, 0, 0.0149], ["I", "1b", 0.0155, 0.5, 0.3755], ["Br", "1b", 0.3524, 0.5, 0.9573], ["Br", "1b", 0.6031, 0.5, 0.6534]], "relaxed_in": "r²SCAN+rVV10", "starting_structure": "a calculated one from the Open Quantum Materials Database"}, "ground_state": {"method": "r²SCAN+rVV10", "program": "dft", "energy_above_hull_meV_per_atom": 8, "magnetic_order": "none"}, "notes_on_the_results": {"notes": ["By Löwdin's projections, Br1's p orbital along the axis of Vzz holds 1.39 electrons, and the two across it 1.86 each on average; Br2's p orbital along the axis of Vzz holds 1.39 electrons, and the two across it 1.86 each on average. These counts move charge from anions to cations, so they compare only between sites with like neighbours, and to about 0.03 electron. In our tests such counts followed large changes of a gradient, but not always those of about 10%."]}, "run_times": {"this_property": ["r²SCAN+rVV10 single point with electric field gradients (8 atoms, 128 k-points): 40 s on 4 vCPUs (Intel Xeon).", "r²SCAN+rVV10 single point (8 atoms, 128 k-points): 49 s on 4 vCPUs (Intel Xeon).", "Together these used 5.9 vCPU-minutes."]}}